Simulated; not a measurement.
{"material": "amorphous SiO₂/largely crystalline HfO₂ with an oxide layer of 75% Tc and 25% Te", "family": "dipole layers between amorphous silica and largely crystalline hafnia", "design": {"dopant": "Te", "codopant": "Tc", "share": 75}, "added_cations_1e14_per_cm2": {"Tc": 5.44, "Te": 1.81}, "method": "Learned potentials made this structure. NEP89 quenched the two films, and PET-MAD relaxed them, and then, with every mass set to 25 u, melted the middle of the stack at 5000 K, held it at 3200 K for 4.5 ps, cooled it to 1400 K in 9 ps and then to 100 K, and relaxed it. r²SCAN at 500 eV (PAW, Γ point, dipole correction) then relaxed it for up to 12 steps, towards 0.12 eV/Å. Atoms tagged 0 stayed where the potentials put them, and those tagged 2 moved as one body. The undoped stacks' and crystalline oxides' values were calculated beforehand in the DFT code, with the same PAW files. A threshold shift is the vacuum step of a blank, which is the same stack with a layer of HfO₂, less this stack's. In trials with Tc alone, no chain of bonds joined the silica to the hafnia in 8 of 11 cells. The shift of such a cell is that of two separate faces with the oxide between them, and not of a bonded gate stack.", "check_against_measurements": "This method missed its check: for six elements, differences between mean shifts were 0.32 V off, where 0.25 was allowed and predicting no change gives 0.44. That supports a large change's direction, and not its size. The other quantities are unchecked. No measured shift was compared for Tc. No measured shift was compared for Te.", "limits": "There is no silicon channel, gate metal or fixed charge, and the layer was put at the interface by hand. The potentials have no explicit long-range electrostatics. PET-MAD's energies favour large dipoles more than r²SCAN's do, so it probably exaggerates differences between layers. The slab's free faces can set its gap. The melt's height is fixed by an assumed volume for each oxide, which the added thickness mostly repeats.", "note": "This is one small glass. Its step scatters from glass to glass by 0.6 to 1.2 V, depending on the layer, so only the mean of many is a prediction. A state's shares are as the DFT code divides it among the atoms, and another division would give other shares.", "zero_of_the_shifts": "The blank only adds HfO₂ to HfO₂, which should shift nothing, yet its vacuum step lies 0.26 ± 0.05 V from that of the stack with no layer, for an unknown cause. So the zero of these shifts is unsure by about that much, and those from the blank were mostly more negative than the measured ones.", "r2SCAN": {"vacuum_step_hafnia_less_silica_eV": -0.318, "slab_gap_eV": 0.515, "highest_filled_state_shares": {"Si": 0.0, "O": 0.95, "Hf": 0.05, "Te": 0.0, "Tc": 0.0}, "lowest_empty_state_shares": {"Si": 0.01, "O": 0.47, "Hf": 0.0, "Te": 0.0, "Tc": 0.52}, "threshold_shift_V": -1.287, "largest_force_left_eV_per_angstrom": 0.324, "dopants": {"Tc": {"effective_coordination_number": 3.83, "oxygen_bond_angstrom": 1.717, "share_of_its_oxygens_on_Si": 0.12, "share_of_its_oxygens_on_Hf": 0.17}, "Te": {"effective_coordination_number": 2.81, "oxygen_bond_angstrom": 1.889, "share_of_its_oxygens_on_Si": 0.17, "share_of_its_oxygens_on_Hf": 0.5}}, "Si_O_Si_bridges": 46, "oxygens_on_one_Si": 4, "O_O_bonds": 0}, "structure_from_the_learned_potentials": {"cell_angstrom": [10.5, 10.5, 32.0], "elements": "Si Si O O Si O O Si O Si Si Si O O O O Si Si O O O O Si O O O O O Si O Si O O O O O Si O Si O Si O O O O O O O O O Si O Si Si Si Si O Si O O O O O Si Si O O O O O O Si O Hf O Hf O O O O O O O O O Hf O Hf Hf O O O O O O Hf Hf O Hf Hf O O O O O O Hf Hf O Hf Hf Hf O O Hf O Hf O O Hf O Hf O O Hf Hf O Hf O O O O O O Hf O O O O Hf O Hf O O Te Tc O O O O Tc O O O O Te O O O O O O O O O O O O O O Tc Tc O O Tc Tc O", "tags": "011000010001101000101101010110100101011010111000000101110001111011010101222121111121211212211212111121122221112122212222222212112221112211221111111111111111111111111111111111111", "positions_angstrom": [[4.136, 7.156, 6.422], [7.496, 10.048, 12.372], [7.767, 2.395, 11.02], [8.192, 3.64, 8.74], [0.783, 10.255, 6.074], [3.46, 0.611, 9.106], [5.888, 6.121, 8.64], [3.98, 6.458, 11.679], [10.328, 5.417, 8.018], [1.398, 2.364, 6.567], [1.23, 7.497, 5.993], [6.869, 7.19, 12.475], [8.523, 9.653, 11.173], [1.045, 3.868, 6.143], [2.702, 2.797, 10.253], [9.166, 0.664, 8.939], [3.33, 0.616, 7.498], [4.938, 7.411, 9.037], [5.36, 6.564, 12.586], [4.761, 0.127, 6.959], [6.296, 2.899, 13.146], [7.992, 6.284, 13.235], [5.347, 4.935, 7.618], [0.553, 10.437, 19.193], [4.253, 4.158, 8.527], [6.871, 8.716, 13.057], [7.31, 9.97, 7.175], [1.08, 6.317, 10.116], [8.984, 8.135, 10.768], [4.71, 5.647, 6.302], [8.685, 3.466, 10.254], [0.608, 2.029, 7.948], [0.932, 1.259, 5.438], [1.077, 0.675, 10.182], [3.703, 7.352, 7.98], [3.926, 4.964, 11.074], [5.804, 9.42, 7.243], [5.233, 2.734, 10.676], [9.047, 5.158, 12.685], [8.168, 1.87, 6.793], [10.484, 1.516, 9.339], [9.794, 10.191, 6.67], [8.397, 0.331, 13.499], [6.291, 0.546, 11.937], [2.465, 6.783, 12.262], [0.265, 6.257, 5.549], [1.03, 7.616, 7.622], [5.348, 8.243, 6.175], [2.071, 10.156, 7.092], [5.714, 8.797, 8.746], [7.937, 3.423, 7.166], [10.154, 2.81, 10.242], [8.584, 0.428, 7.417], [2.611, 1.176, 10.348], [4.046, 3.695, 10.092], [0.911, 6.615, 11.723], [6.418, 3.913, 6.99], [10.377, 4.962, 6.456], [2.784, 7.264, 5.565], [4.3, 7.508, 10.498], [10.271, 7.809, 11.746], [8.684, 4.821, 11.125], [8.703, 3.902, 13.653], [0.256, 6.779, 8.787], [6.34, 2.161, 11.699], [7.563, 7.325, 10.993], [2.973, 2.084, 6.869], [9.515, 7.746, 9.283], [0.846, 8.879, 5.222], [5.478, 0.709, 16.568], [8.918, 4.305, 6.211], [7.277, 3.459, 14.316], [3.593, 0.295, 26.714], [10.212, 7.293, 25.25], [6.079, 2.044, 24.95], [8.543, 5.567, 22.587], [6.076, 5.543, 24.957], [2.988, 4.983, 18.122], [7.417, 0.246, 22.793], [4.658, 5.473, 21.119], [9.151, 8.489, 18.291], [9.985, 8.985, 21.184], [0.827, 9.041, 24.958], [7.135, 5.435, 21.085], [0.825, 5.544, 24.963], [0.767, 7.279, 21.477], [0.068, 1.476, 14.808], [2.3, 2.044, 26.342], [5.849, 0.41, 21.378], [8.841, 3.792, 26.719], [8.802, 2.049, 24.754], [2.184, 3.82, 22.886], [7.107, 2.116, 21.131], [3.555, 2.05, 24.758], [4.68, 0.366, 23.109], [10.212, 3.793, 25.247], [3.241, 2.043, 22.65], [7.431, 3.79, 22.981], [0.786, 3.893, 21.358], [8.524, 2.035, 22.619], [6.077, 9.042, 24.955], [9.777, 1.939, 20.79], [9.958, 3.677, 22.968], [3.553, 9.041, 24.761], [3.59, 3.793, 26.716], [8.799, 5.542, 24.762], [2.298, 5.542, 26.347], [3.359, 9.027, 22.677], [4.861, 9.008, 21.374], [8.579, 9.061, 22.58], [2.298, 9.042, 26.345], [0.813, 0.204, 21.413], [8.841, 0.296, 26.709], [8.84, 7.293, 26.72], [7.548, 9.042, 26.343], [9.933, 7.295, 23.126], [10.216, 0.294, 25.241], [6.4, 3.792, 26.768], [3.55, 5.542, 24.76], [7.549, 2.044, 26.339], [3.59, 7.292, 26.715], [4.965, 0.294, 25.244], [6.402, 0.295, 26.768], [1.15, 3.792, 26.774], [3.312, 5.548, 22.646], [7.547, 5.542, 26.345], [3.419, 1.779, 18.131], [5.963, 3.79, 21.551], [1.152, 0.294, 26.768], [1.15, 7.295, 26.778], [6.399, 7.294, 26.771], [8.893, 10.226, 16.206], [2.191, 0.272, 22.932], [9.968, 0.381, 23.013], [4.962, 3.793, 25.243], [8.802, 9.039, 24.76], [4.711, 3.818, 23.141], [4.705, 7.185, 23.1], [0.828, 2.045, 24.955], [4.962, 7.291, 25.244], [4.616, 2.126, 21.17], [5.857, 7.141, 21.288], [7.427, 7.39, 22.616], [2.181, 7.277, 22.943], [6.1, 5.216, 16.976], [2.837, 10.26, 13.366], [5.863, 7.576, 19.256], [0.144, 5.499, 12.657], [6.478, 4.558, 15.162], [1.991, 9.043, 21.168], [4.715, 2.119, 17.118], [1.758, 2.025, 21.181], [0.621, 3.673, 19.222], [9.926, 2.03, 17.455], [7.737, 5.747, 17.423], [6.709, 9.226, 18.834], [0.966, 8.93, 16.886], [7.343, 9.307, 20.679], [3.957, 9.027, 13.595], [2.966, 0.846, 14.632], [1.932, 5.562, 21.092], [8.087, 0.847, 18.846], [3.19, 0.622, 11.751], [0.482, 5.795, 17.275], [7.733, 2.261, 15.359], [8.289, 3.545, 18.978], [5.902, 3.388, 17.819], [1.486, 3.419, 16.475], [1.286, 9.614, 13.371], [1.033, 7.563, 19.297], [1.406, 4.478, 17.775], [9.177, 2.138, 18.982], [4.142, 2.95, 15.774], [5.504, 0.088, 19.333], [9.019, 0.959, 15.095], [0.299, 8.863, 18.422], [9.948, 5.589, 21.181]]}, "structure_after_r2SCAN": {"cell_angstrom": [10.5, 10.5, 32.0], "elements": "Si Si O O Si O O Si O Si Si Si O O O O Si Si O O O O Si O O O O O Si O Si O O O O O Si O Si O Si O O O O O O O O O Si O Si Si Si Si O Si O O O O O Si Si O O O O O O Si O Hf O Hf O O O O O O O O O Hf O Hf Hf O O O O O O Hf Hf O Hf Hf O O O O O O Hf Hf O Hf Hf Hf O O Hf O Hf O O Hf O Hf O O Hf Hf O Hf O O O O O O Hf O O O O Hf O Hf O O Te Tc O O O O Tc O O O O Te O O O O O O O O O O O O O O Tc Tc O O Tc Tc O", "tags": "011000010001101000101101010110100101011010111000000101110001111011010101222121111121211212211212111121122221112122212222222212112221112211221111111111111111111111111111111111111", "positions_angstrom": [[4.136, 7.156, 6.422], [7.429, 10.01, 12.284], [7.748, 2.334, 10.959], [8.192, 3.64, 8.74], [0.783, 10.255, 6.074], [3.46, 0.611, 9.106], [5.888, 6.121, 8.64], [3.962, 6.442, 11.679], [10.328, 5.417, 8.018], [1.398, 2.364, 6.567], [1.23, 7.497, 5.993], [6.855, 7.137, 12.455], [8.467, 9.597, 11.099], [1.045, 3.868, 6.143], [2.681, 2.806, 10.219], [9.166, 0.664, 8.939], [3.33, 0.616, 7.498], [4.938, 7.411, 9.037], [5.349, 6.507, 12.572], [4.761, 0.127, 6.959], [6.326, 2.771, 13.118], [7.971, 6.242, 13.233], [5.347, 4.935, 7.618], [0.347, 9.814, 18.714], [4.253, 4.158, 8.527], [6.86, 8.672, 13.007], [7.31, 9.97, 7.175], [1.077, 6.319, 10.11], [8.941, 8.081, 10.737], [4.71, 5.647, 6.302], [8.671, 3.436, 10.255], [0.608, 2.029, 7.948], [0.932, 1.259, 5.438], [1.075, 0.664, 10.173], [3.703, 7.352, 7.98], [3.897, 4.958, 11.056], [5.804, 9.42, 7.243], [5.217, 2.731, 10.66], [9.025, 5.111, 12.697], [8.168, 1.87, 6.793], [10.482, 1.512, 9.339], [9.794, 10.191, 6.67], [8.292, 0.368, 13.372], [6.216, 0.473, 11.791], [2.441, 6.756, 12.249], [0.265, 6.257, 5.549], [1.03, 7.616, 7.622], [5.348, 8.243, 6.175], [2.071, 10.156, 7.092], [5.714, 8.797, 8.746], [7.937, 3.423, 7.166], [10.15, 2.801, 10.244], [8.584, 0.428, 7.417], [2.599, 1.191, 10.334], [4.035, 3.692, 10.086], [0.883, 6.588, 11.723], [6.418, 3.913, 6.99], [10.377, 4.962, 6.456], [2.784, 7.264, 5.565], [4.298, 7.494, 10.498], [10.217, 7.757, 11.722], [8.652, 4.779, 11.137], [8.705, 3.842, 13.643], [0.256, 6.779, 8.787], [6.324, 2.096, 11.648], [7.532, 7.254, 10.962], [2.973, 2.084, 6.869], [9.494, 7.716, 9.254], [0.846, 8.879, 5.222], [5.43, 0.782, 16.285], [8.918, 4.305, 6.211], [7.309, 3.305, 14.303], [3.342, -0.422, 26.209], [9.962, 6.576, 24.745], [5.828, 1.326, 24.445], [8.296, 4.85, 22.088], [5.826, 4.825, 24.452], [2.531, 4.489, 17.668], [7.171, -0.498, 22.226], [4.416, 4.774, 20.618], [9.013, 7.944, 17.632], [9.747, 8.289, 20.674], [0.577, 8.324, 24.453], [6.893, 4.744, 20.588], [0.575, 4.827, 24.459], [0.526, 6.559, 20.966], [0.109, 0.908, 14.463], [2.049, 1.327, 25.837], [5.596, -0.297, 20.87], [8.591, 3.075, 26.214], [8.552, 1.331, 24.25], [1.923, 3.109, 22.397], [6.879, 1.404, 20.601], [3.305, 1.333, 24.253], [4.438, -0.338, 22.594], [9.962, 3.076, 24.742], [3.002, 1.335, 22.152], [7.165, 3.074, 22.462], [0.539, 3.175, 20.889], [8.251, 1.326, 22.137], [5.827, 8.325, 24.45], [9.535, 1.304, 20.277], [9.698, 2.949, 22.463], [3.303, 8.324, 24.257], [3.34, 3.075, 26.212], [8.549, 4.825, 24.257], [2.048, 4.825, 25.842], [3.114, 8.314, 22.179], [4.616, 8.313, 20.876], [8.355, 8.324, 22.091], [2.048, 8.324, 25.84], [0.589, -0.518, 20.942], [8.591, -0.422, 26.204], [8.589, 6.576, 26.215], [7.297, 8.324, 25.838], [9.692, 6.582, 22.605], [9.965, -0.424, 24.737], [6.15, 3.074, 26.263], [3.3, 4.825, 24.255], [7.299, 1.327, 25.834], [3.34, 6.575, 26.21], [4.715, -0.424, 24.739], [6.152, -0.422, 26.263], [0.9, 3.074, 26.269], [3.063, 4.829, 22.139], [7.297, 4.824, 25.84], [3.172, 1.488, 17.718], [5.713, 3.088, 21.018], [0.902, -0.423, 26.263], [0.899, 6.578, 26.273], [6.149, 6.576, 26.266], [8.803, 9.7, 15.699], [1.946, -0.442, 22.449], [9.709, -0.319, 22.499], [4.711, 3.075, 24.738], [8.551, 8.322, 24.255], [4.455, 3.094, 22.614], [4.46, 6.477, 22.587], [0.577, 1.328, 24.45], [4.712, 6.574, 24.739], [4.376, 1.396, 20.655], [5.621, 6.448, 20.838], [7.178, 6.67, 22.168], [1.934, 6.561, 22.426], [5.918, 5.101, 16.922], [2.878, 10.115, 13.25], [5.43, 6.845, 18.73], [0.121, 5.466, 12.647], [6.48, 4.331, 15.193], [1.758, 8.336, 20.664], [4.474, 2.059, 16.826], [1.516, 1.314, 20.683], [0.264, 2.913, 18.682], [9.749, 1.326, 16.839], [7.562, 5.393, 17.517], [6.442, 8.417, 18.338], [0.931, 8.33, 16.422], [7.081, 8.381, 20.141], [4.06, 8.918, 13.296], [2.937, 0.497, 14.671], [1.682, 4.832, 20.576], [8.051, 0.092, 18.374], [3.176, 0.692, 11.767], [-0.019, 5.11, 16.817], [7.811, 2.062, 15.264], [8.01, 2.754, 18.388], [5.462, 3.31, 17.801], [1.185, 2.869, 15.933], [1.379, 9.377, 13.123], [0.775, 6.886, 18.787], [1.012, 3.861, 17.276], [9.033, 1.454, 18.484], [3.941, 2.949, 15.498], [5.35, -0.653, 18.805], [9.062, 0.708, 15.025], [0.15, 8.242, 17.905], [9.705, 4.863, 20.683]]}, "run_times": ["melt and quench of 2 cells with the learned potential PET-MAD, 64 runs (177 atoms): 2,347 to 5,969 s each on 4 vCPUs (AMD EPYC, Intel Xeon).", "r²SCAN relaxation, 125 runs (177 atoms): 145 to 1,381 s each on 16 vCPUs (AMD EPYC, Intel Xeon).", "HSE06 single point, 3 runs (177 atoms): 746 to 1,164 s each on 16 vCPUs (AMD EPYC)."]}